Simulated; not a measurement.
{"formula": "Ba4PdSn", "space_group": "C2/c", "property": "plasma frequency and Fermi velocity", "method": {"name": "r²SCAN", "program": "The DFT code and BoltzTraP2 26.3.1", "known_error": "In our tests on 28 metals, its plasma frequencies missed the measured ones by 13% in the median and were mostly too high, most of all in the magnets Fe and FeSn, at 1.7 and 2.6 times the measured."}, "notes": ["BoltzTraP2 interpolated the bands from 317 irreducible k-points. The sums over the Fermi surface are at 300 K, without spin–orbit coupling. The plasma frequency is Drude's, unscreened. All electrons are taken to have one mean free path λ, which isn't calculated. Correlations that make electrons heavier are left out.", "These are the figures of the magnetic order that is given, and can change much with that order."], "caution": "The crystal's structure or ground state is in some doubt; see the notes after the results.", "structure": {"cell": {"a": 10.591, "b": 15.698, "c": 7.806, "beta": 125.04}, "sites": [["Ba", "8f", 0.1209, 0.1831, 0.0953], ["Ba", "8f", 0.2181, 0.4497, 0.2812], ["Pd", "4e", 0, 0.0047, 0.25], ["Sn", "4e", 0, 0.634, 0.25]], "relaxed_in": "r²SCAN", "starting_structure": "a calculated one from the Alexandria database"}, "values": {"plasma_frequency_eV": 1.47, "rms_fermi_velocity_1e5_m_per_s": 2.28, "resistivity_times_mean_free_path_1e-16_ohm_m2": 56.7, "lowest_plasma_frequency_eV": 1.19, "highest_plasma_frequency_eV": 1.68, "resistivity_times_mean_free_path_along_best_axis_1e-16_ohm_m2": 47.0, "resistivity_times_mean_free_path_along_worst_axis_1e-16_ohm_m2": 84.4, "spin_polarisation_of_current_percent": -19}, "ground_state": {"method": "r²SCAN", "program": "dft", "energy_above_hull_meV_per_atom": 86, "magnetic_order": "ferromagnetic", "kind_of_order_is_decided_in_this_method": false}, "notes_on_the_results": {"notes": ["The plasma frequency is 1.68 eV at 6° from c, 1.48 at 6° from the normal to the bc plane and 1.19 along b, with a root mean square of 1.47.", "The resistivity times λ is 47.0 × 10⁻¹⁶ Ω m² at 11° from c, 50.7 at 11° from the normal to the bc plane and 84.4 along b, with a harmonic mean of 56.7.", "The mean plasma frequency is 0.93 eV for the majority spin and 1.13 eV for the minority spin, which add in squares. In these sums the two spins have 0.29 and 0.41 states per eV and atom, with root-mean-square velocities of 2.26 and 2.29 × 10⁵ m/s. With one relaxation time, the current's spin polarisation is 19%, in favour of the minority spin.", "The remaining notes are on the crystal's structure and ground state.", "The magnetic order is undecided, since a rougher run with opposed spins, which are slight within the atomic spheres, ended near or below parallel spins and wasn't followed up. DFT often gives a metal weak moments that the real one lacks, so this one's may not be real."]}, "run_times": {"this_property": ["r²SCAN single point with band energies, 5 runs (12 atoms, 168 k-points, spin-polarised): from 46 s (bands at 48 k-points) to 2.2 min (bands at 128 k-points) on 16 vCPUs (AMD EPYC), summing to 6.9 min.", "BoltzTraP2, band interpolation and Boltzmann transport, 3 runs (12 atoms, 13 bands): from 2 s (48 irreducible k-points) to 3 s (317 irreducible k-points) on 4 vCPUs (Intel Xeon), summing to 8 s.", "Together these used 1.9 vCPU-hours."]}}